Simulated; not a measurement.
{"formula": "Ca4PbS5", "space_group": "C2/m", "property": "refractive index and optical absorption", "method": {"name": "r²SCAN by independent particles, moved to HSE06's gap, without excitons, local fields, phonons or spin–orbit coupling", "program": "dft", "known_error": "In our tests on 54 crystals with direct gaps over 1.2 eV, it missed the refractive index measured below the gap by 3% on average, while Abbe numbers were about a quarter too high, and absorption near the edge was often only half the measured."}, "notes": ["If p, d or f levels of Pb form a band edge, spin–orbit coupling mixes them, which can brighten a weak or forbidden transition, though not one that parity forbids, and can shrink the spread between polarisations.", "The onsets share the error of HSE06's gap. In our tests on 150 semiconductors to which it gave 1 to 4 eV, HSE06 missed the measured gap by 0.3 eV on average, and was up to about 1 eV too narrow in ionic ones.", "Coordinates of k are in the reciprocal axes of the conventional cell.", "The remaining notes are on the crystal's structure and ground state.", "The gap in r²SCAN is typically 20 to 30% too narrow, by our tests."], "caution": "Some of these results are doubtful; see the notes after them.", "values": {"refractive_index_at_long_wavelengths": 2.32, "electronic_permittivity": 5.4, "refractive_index_at_589_nm": 2.44, "refractive_index_at_589_nm_by_polarisation": {"along b": 2.43, "at 56° from a": 2.43, "at 27° from c": 2.45}, "birefringence_at_long_wavelengths": 0.017, "birefringence_at_589_nm": 0.02, "abbe_number": 16, "onset_of_direct_absorption_at_1_per_μm_eV": 3.97, "onset_above_band_gap_eV": 0.71, "onset_of_direct_absorption_at_10_per_μm_eV": 4.32, "direct_absorption_at_589_nm_per_μm": 0, "efficiency_of_an_ideal_solar_cell_0.5_μm_thick_by_direct_absorption_percent": 0.4}, "structure": {"cell": {"a": 13.531, "b": 4.062, "c": 9.999, "beta": 119.58}, "sites": [["Ca", "4i", 0.2022, 0, 0.7969], ["Ca", "4i", 0.4027, 0, 0.6015], ["Pb", "2a", 0, 0, 0], ["S", "2c", 0, 0, 0.5], ["S", "4i", 0.203, 0, 0.3081], ["S", "4i", 0.3939, 0, 0.1054]], "relaxed_in": "r²SCAN", "starting_structure": "a calculated one from the Alexandria database"}, "ground_state": {"method": "r²SCAN", "program": "dft", "energy_above_hull_meV_per_atom": 14, "magnetic_order": "none"}, "notes_on_the_results": {"notes": ["Every transition is moved up by 0.53 eV, which makes the least direct gap 3.57 eV, as in HSE06. The band gap in HSE06 is 3.27 eV, and without phonons nothing is absorbed between the two.", "The transition across r²SCAN's least direct gap, at the zone-boundary point k = (1, 0, 0), is forbidden or nearly so: its Kane energy 2|p|²/m is under 0.01 eV. The first transition at that point whose mean Kane energy is 1 eV or more lies 0.94 eV higher.", "Direct absorption that is under 1 per μm, but can still matter in a thick piece, begins at the least direct gap of 3.57 eV.", "Some polarisation reaches 1 per μm at 3.61 eV, and at 4.06 eV all of them do, a spread of 0.46 eV. The first polarisation lies at 26° from a and the last along b, 90° apart. In between, the strongest absorption falls back to 1.9 per μm, at 3.92 eV.", "Up to 11 eV, the mean ε₂, smoothed by 0.1 eV, has a peak of 16 at 5.3 eV.", "Spin–orbit coupling, which is left out, narrows the least direct gap by 0.25 eV, and may move the onsets by as much."]}, "run_times": {"this_property": ["HSE06 single point with band energies (10 atoms, 54 k-points, bands at 4 k-points): 9 s on 16 vCPUs (AMD EPYC).", "r²SCAN single point with independent-particle optics (10 atoms, 81 k-points, 107 bands, k·p interpolation between the k-points): 43 s on 4 vCPUs (AMD EPYC).", "r²SCAN single point with independent-particle optics (10 atoms, 81 k-points, 1 k-point for the optics, 41 empty bands): 11 s on 4 vCPUs (AMD EPYC).", "Together these used 6.0 vCPU-minutes."]}}